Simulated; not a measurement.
{"formula": "Ba2AlNbO6", "space_group": "Fm-3m", "property": "point defect", "of": {"defect": "Ti on Nb's site"}, "method": {"name": "r²SCAN supercell at one k-point, searched from several starting structures in PBEsol, relaxed in VASP, given its energies by single points in our DFT code, corrected for its size, and set against HSE06's band edges", "program": "VASP 6.6.1 for the supercells' structures, with our DFT code for their energies, our DFT code for the band edges and the permittivity, and pydefect 0.10.1 for the correction", "known_error": "Twenty-four acceptors' levels were 0.26 eV from measured ones on average, and mostly too deep, and localised holes were up to 0.8 eV too deep; formation energies were 0.5 eV off for Schottky and Frenkel pairs, nearly all in halides, and a like calculation of neutral oxygen vacancies was 0.8 eV off. All those tests but the oxygen vacancies' had VASP's energies for the supercells, and not our DFT code's. The cells weren't relaxed again in our DFT code, which would usually change the energies only slightly. A capture's relaxation and emission peak are more sensitive to that."}, "notes": ["Where Ti has a partly filled d or f shell, its levels are less sure, since r²SCAN misplaces such a shell.", "The remaining notes are on the crystal's structure and ground state.", "In a wide-gap oxide of Ti, V, Nb, Ta, Mo or W, the gap in r²SCAN is typically 0 to 15% below the measured edge of absorption, by our tests."], "caution": "Some of these results are doubtful; see the notes after them.", "structure": {"cell": {"a": 7.976}, "sites": [["Ba", "8c", 0.25, 0.25, 0.25], ["Al", "4a", 0, 0, 0], ["Nb", "4b", 0.5, 0.5, 0.5], ["O", "24e", 0.2476, 0, 0]], "relaxed_in": "r²SCAN", "starting_structure": "a calculated one from the Alexandria database"}, "values": {"host_band_gap_eV": 4.49, "stable_charges": null, "transition_levels": [{"charges": "+1/0", "above_valence_band_eV": null, "below_conduction_band_eV": null}, {"charges": "0/-1", "above_valence_band_eV": null, "below_conduction_band_eV": null}], "formation_energy_with_fermi_level_at_valence_band_top_eV": {"+1": null, "0": 1.58, "-1": 2.47}, "formation_energy_with_fermi_level_in_mid_gap_eV": 0.23, "growth_for_these_energies": {"favours_the_defect": "most", "chemical_potentials_from_elements_at_0_K_eV": {"Ti": -9.11, "Nb": -9.2}, "in_equilibrium_with": ["the phases into which the crystal would decompose, in its place", "O₂ gas at 1000 K and 1 bar", "solid BaAl₂O₄ from the Materials Project", "solid Ba₅Nb₄O₁₅ from the Materials Project", "solid Ba₄AlNbO₈ (structure by analogy)", "solid Ba₂TiO₄ from the Materials Project"]}, "unpaired_electrons": {"+1": null, "0": 1, "-1": 0}, "capture_of_a_carrier": {"charge_before": 0, "captures": "electron", "zero_phonon_line_eV": 3.59, "relaxation_energy_eV": 0.9, "mean_phonon_energy_meV": 57, "huang_rhys_factor": 15.7, "classical_barrier_to_nonradiative_capture_eV": 2.01, "emission_peak_if_radiative_eV": 2.69, "emission_width_at_300_K_eV": 0.6}}, "ground_state": {"method": "r²SCAN", "program": "our DFT code", "energy_above_hull_meV_per_atom": 10, "magnetic_order": "none"}, "notes_on_the_results": {"notes": ["Charges from +3 to −1 were calculated, in a supercell of 60 atoms whose images lie 9.8 Å apart. There, at one mean-value k-point, away from Γ, VASP relaxed 16 defect structures with PBEsol, and then, with r²SCAN, the best at each charge that the defect held. A relaxation stops, often at its first step in the second functional, once it is predicted to gain under 4 meV more in the first or 8 meV in the second, and that gain is counted. One that runs out of steps may have up to 50 meV left. The size correction (after Kumagai and Oba) uses a static permittivity of 28.", "Aligned by the mean electrostatic potential, HSE06's valence-band top lies 0.78 eV below r²SCAN's, and its conduction-band bottom 0.31 eV above r²SCAN's, whose gap is 3.40 eV with the supercell's settings. Unless it is said below, a deep level stays put while those edges move, so its depth changes by that edge's shift.", "The formation energies and levels are from single points in our DFT code with r²SCAN, at the same k-point, on the structures that VASP relaxed: the perfect cell's and the defect's at charges of +2, +1, 0 and −1, and also as the trapped hole distorts it. The elements' energies are our DFT code's too, as the chemical potentials are. The structures, the spins, the orbitals that decide which states count and the relaxation that follows a capture are VASP's. So are r²SCAN's own gap and band edges above, and the energy by which the perfect crystal traps a carrier, which therefore compares only roughly with the energies here.", "The level (+1/0) isn't settled, since if the localised hole comes out too deep, it comes out too near the valence band. At the level (0/−1) the hole is localised on a single O (one with 1 Al, 4 Ba and 1 Ti neighbours). Its energy is taken from the orbital that it empties, in the distorted cell with that orbital filled, since r²SCAN would spread it out, and moves with the valence-band top from r²SCAN to HSE06.", "At a charge of −1, it has 6 O at 2.02 Å, where Nb had 6 O at 2.01 Å. At a charge of +1, it has 6 O at 1.84 to 2.04 Å, where Nb had 6 O at 2.01 Å, and lies 0.4 Å off the site, and one O atom has moved 0.8 Å off its site, and two O have formed a bond of 1.54 Å. At a charge of 0 the defect has the localised hole. 66% of its orbital is on one O. The O's bond to Al, of 1.95 Å, hardly changes, its bond to Ti, of 2.02 Å, lengthens by 0.26 Å, and its 4 bonds to Ba, of 2.77 Å, lengthen by 0.03 Å.", "These energies put the crystal 10 meV per atom above its competing phases of other formulas, which is within the functional's error, so it is taken as level with them, which narrows the chemical potentials' range or fixes them.", "At a charge of 0 the defect can capture an electron from the conduction-band bottom, which frees 3.59 eV. The atoms then move, by 1.8 amu^½ Å in mass-weighted distance, and give 0.90 eV to phonons, so the emission peaks at 2.69 eV. Of that relaxation, 0.37 eV is the correction for the cell's size, mostly for the ions' polarisation beyond it. The motion and its forces are only those within the cell. By the forces that set off that motion, the phonons' mean energy is 57 meV, and so the Huang–Rhys factor is 16. That makes the band 0.54 eV wide at half its height in the cold, and 0.60 eV at 300 K. The two states' parabolas cross 2.0 eV up, which is the classical barrier to capture without light. Any error in HSE06's gap passes into these energies. Stiff modes rule the phonons' mean energy, so the Huang–Rhys factor is a lower bound. This isn't the light of a transition within Ti's own d or f shells, which wasn't calculated. The electron is taken from its band's edge, though by this method it first traps itself in this crystal, by 0.45 eV, which would lower the zero-phonon line by as much. In our tests in GaN, this method's emission peaks were 0.15 to 0.9 eV too low.", "By this method a hole also traps itself in the perfect crystal, by 0.30 eV, so no more than the rest of its depth binds it to the defect.", "O₂ is taken as no richer than at 1000 K and 1 bar, and all else is at 0 K. With the Fermi level less than 2.02 eV below the conduction-band bottom its energy is below zero, so it would form until it had pushed the Fermi level back.", "The charge 0 is stable by only 0.26 eV, which is within this method's error, so it may not be stable at all. This Ti has no valence electron left to give once the defect's charge is −1, so at +1 the further holes are on the host's atoms. Only the nearest neighbours are listed, so longer bonds may be left out. In such a compound of Nb, HSE06's gap may be too wide as well as too narrow, and the levels' depths err with it. The edges' error also passes into the formation energies of charged states, and of those with a shallow or localised carrier.", "With two or more holes, this defect may have a lower structure than the search found, since two O atoms can then bond, and not every pair was tried. So the values that this is likeliest to change aren't given, and the others are for the structures that were found."]}, "run_times": {"this_property": ["Our DFT code, r²SCAN single point (10 atoms, 4×4×4 k-mesh): 4 s on 4 vCPUs (AMD EPYC).", "Our DFT code, HSE06 single point (10 atoms, 4×4×4 k-mesh): 10 s on 16 vCPUs (AMD EPYC).", "Our DFT code, r²SCAN single point with band energies (10 atoms, 5×5×5 k-mesh, bands at 4 k-points): 6 s on 4 vCPUs (AMD EPYC).", "Our DFT code, r²SCAN DFPT Γ-point phonons, permittivity and Born charges with their ground state (10 atoms, 4×4×4 k-mesh, further k-points of its own for the field's response): 22 s on 4 vCPUs (AMD EPYC).", "pydefect, finite-size charge corrections, 21 runs: 2 to 4 s each on 4 vCPUs (AMD EPYC), summing to 48 s.", "Our DFT code, r²SCAN single point, 6 runs (60 atoms, 1 k-point): from 23 s (charged cell) to 1.7 min on 4 vCPUs (Intel Xeon), summing to 5.1 min.", "Our DFT code, r²SCAN single point with band energies (10 atoms, 5×5×5 k-mesh, bands at 16 k-points): 9 s on 4 vCPUs (Intel Xeon).", "Its runs, timed or not, include those on the perfect crystal, and any on an element, but not those behind its hull of competing phases."]}}